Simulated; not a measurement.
{"series": "Ir(hfac)* + O* → Ir* + CF3C(O)2CHC(CF3)O* (hfac is hexafluoroacetylacetonate, C5HO2F6), on the clean faces of conductors", "what_changes": "the face", "about": "These values are gathered from the members' own records, and the series may have further members that aren't given here. A pair of members is compared in the methods that have both. The methods disagree on it if two put it in opposite orders, each by more than any stated margin, and it's otherwise too close to tell if one is within that margin. Signs are counted likewise. A percentage is null where the mean size is within the margin. Agreement between methods doesn't show that they're right.", "quantities": [{"quantity": "the reaction's energy, in eV", "methods_and_checks": ["Plane-wave PAW DFT. rev-vdW-DF2 made the structures and vibrations, from starts that learned potentials proposed, and r²SCAN+rVV10, optB88-vdW and RPBE are single points on those structures. optB88-vdW is close kin to rev-vdW-DF2, so their agreement shows little, and RPBE has no dispersion, so it binds large fragments too weakly. A star marks what is adsorbed. Each fragment is alone in its cell on a clean face, where a film that grows is crowded and rough. Energies are electronic, with no zero-point energy unless they say so. Against 9 binding energies of H, O and small molecules on Ru, Rh and Ir, derived from measurements, the mean absolute error was 0.33 eV (29% of the mean size) in rev-vdW-DF2, 0.49 (43%) in r²SCAN+rVV10, 0.33 (29%) in optB88-vdW and 0.29 (25%) in RPBE. In rev-vdW-DF2, all of them were too strong. RPBE's error is mostly that of NH₃ and two alkanes, which it binds too weakly or not at all. In rev-vdW-DF2, 7 differences between them of over 0.2 eV (0.61 on average) were 25% off, and 100% had the right sign. So rev-vdW-DF2 missed our pass mark (0.2 eV and 25%, with differences under 50% off and 85% right in sign). Trends between faces are barely tested. No measured case had a halogen, a precursor or a large ligand, or was on Mo or a compound. In all 26 whole reactions that were checked against tabulated enthalpies (of metal halides, carbonyls and RuO₄), all four methods put the way from the gaseous precursor to the film too far uphill, by a mean 1.6 to 1.9 eV a molecule (47% to 57% of the mean size). Their spread doesn't show this error, and how it's shared among the steps is unknown."], "members": [{"member": "Ir(100)", "rev-vdW-DF2": 0.44, "r²SCAN+rVV10": 0.54, "optB88-vdW": 0.43, "RPBE": 0.41}, {"member": "Ir(111)", "rev-vdW-DF2": 0.65, "r²SCAN+rVV10": 0.44, "optB88-vdW": 0.67, "RPBE": 1.7}, {"member": "Ir(211)", "rev-vdW-DF2": 1.03, "r²SCAN+rVV10": 1.14, "optB88-vdW": 1.03, "RPBE": 1.15}], "agreement": {"margin": 0.05, "all methods but RPBE": {"on_each_member's_sign": {"agree": 3, "disagree": 0}, "on_each_pair's_order": {"agree": 2, "disagree": 1}}, "all methods": {"on_each_member's_sign": {"agree": 3, "disagree": 0}, "on_each_pair's_order": {"agree": 1, "disagree": 2}}, "r²SCAN+rVV10 against rev-vdW-DF2": {"on_each_member's_sign": {"agree": 3, "disagree": 0}, "on_each_pair's_order": {"agree": 2, "disagree": 1}, "mean_difference": 0.0, "mean_absolute_difference_as_percent_of_the_mean_size": 19.8, "mean_absolute_difference_in_changes_between_members_as_percent_of_their_mean_size": 54.2}, "optB88-vdW against rev-vdW-DF2": {"on_each_member's_sign": {"agree": 3, "disagree": 0}, "on_each_pair's_order": {"agree": 3, "disagree": 0}, "mean_difference": 0.00333, "mean_absolute_difference_as_percent_of_the_mean_size": 1.4, "mean_absolute_difference_in_changes_between_members_as_percent_of_their_mean_size": 5.1}, "RPBE against rev-vdW-DF2": {"on_each_member's_sign": {"agree": 3, "disagree": 0}, "on_each_pair's_order": {"agree": 2, "disagree": 1}, "mean_difference": 0.38, "mean_absolute_difference_as_percent_of_the_mean_size": 56.6, "mean_absolute_difference_in_changes_between_members_as_percent_of_their_mean_size": 183.1}}}, {"quantity": "the barrier, as the rise from the reactants to the highest of them, the top and the products, in eV", "methods_and_checks": ["Plane-wave PAW DFT. rev-vdW-DF2 made the structures and vibrations, from starts that learned potentials proposed, and r²SCAN+rVV10, optB88-vdW and RPBE are single points on those structures. optB88-vdW is close kin to rev-vdW-DF2, so their agreement shows little, and RPBE has no dispersion, so it binds large fragments too weakly. A star marks what is adsorbed. Each fragment is alone in its cell on a clean face, where a film that grows is crowded and rough. Energies are electronic, with no zero-point energy unless they say so. Against 15 barriers of small molecules on Ru, Rh, Ir and NiAl, derived from measurements (three are those of functionals that match molecular beams, one of them RPBE), the mean absolute error was 0.41 eV (46% of the mean size) in rev-vdW-DF2, 0.50 (55%) in r²SCAN+rVV10, 0.35 (39%) in optB88-vdW and 0.16 (18%) in RPBE. On average rev-vdW-DF2 put the 7 from the gas 0.56 eV (77%) too low, the 5 splittings on the surface 0.29 eV (31%) too low and the 3 recombinations 0.28 eV (22%) too high. In rev-vdW-DF2, 29 differences between them of over 0.2 eV (0.87 on average) were 58% off, and 86% had the right sign. So rev-vdW-DF2 missed our pass mark (0.2 eV and 25%, with differences under 50% off and 85% right in sign). RPBE met it. Trends between faces are barely tested. No measured case had a halogen, a precursor or a large ligand, or was on Mo or a silicide. In all 26 whole reactions that were checked against tabulated enthalpies (of metal halides, carbonyls and RuO₄), all four methods put the way from the gaseous precursor to the film too far uphill, by a mean 1.6 to 1.9 eV a molecule (47% to 57% of the mean size). Their spread doesn't show this error, and how it's shared among the steps is unknown."], "members": [{"member": "Ir(100)", "note": "On the lowest proposed path DFT couldn't converge this step's saddle, so the barrier is only an estimate, which may be too high or too low.", "r²SCAN+rVV10": 1.6, "optB88-vdW": 1.29, "RPBE": 1.12}, {"member": "Ir(111)", "r²SCAN+rVV10": 2.01, "optB88-vdW": 2.12, "RPBE": 3.46}, {"member": "Ir(211)", "rev-vdW-DF2": 2.0, "optB88-vdW": 1.98, "RPBE": 2.64}]}]}